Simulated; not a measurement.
{"formula": "Cu3TaTe2S2", "space_group": "Cmm2", "property": "effective masses", "method": {"name": "r²SCAN without spin–orbit coupling or phonons, as the bare bands' conductivity masses, averaged over each edge's carriers at 300 K", "program": "The DFT code and BoltzTraP2 26.3.1", "known_error": "In our tests against HSE06 with spin–orbit coupling, r²SCAN's mean masses were 8% off for the electrons of 12 semiconductors and 13% off for the holes of nine, which were mostly too light."}, "notes": ["A carrier's mass is the harmonic mean over directions.", "The distance to the next band is the least at one k-point, among the states within 0.1 eV of the edge.", "Spin–orbit coupling on its heavy atoms can change the masses markedly.", "Coordinates of k are in the reciprocal axes of the conventional cell.", "The remaining notes are on the crystal's structure and ground state.", "r²SCAN puts Cu's and Ag's filled d levels too high, so such a compound's gap is typically 0.6 to 1.1 eV too narrow, and can close."], "values": {"electron_mass_mₑ": 1.0, "electron_masses_by_direction_mₑ": {"along a": 0.59, "along b": 1.3, "along c": 2.3}, "electron_density_of_states_mass_mₑ": 1.3, "effective_density_of_conduction_states_at_300_K_per_cm3": 3.7e+19, "conduction_bottom_at": "zone-boundary point k = (0, 0, 0.5)", "distance_to_the_next_conduction_band_eV": 0.42, "hole_mass_mₑ": 0.58, "hole_masses_by_direction_mₑ": {"along a": 0.39, "along b": 0.76, "along c": 0.77}, "hole_density_of_states_mass_mₑ": 0.63, "effective_density_of_valence_states_at_300_K_per_cm3": 1.2e+19, "valence_top_at": "zone-boundary point k = (0, 1, 0.5)", "distance_to_the_next_valence_band_eV": 0.0}, "structure": {"cell": {"a": 7.975, "b": 8.298, "c": 5.691}, "sites": [["Cu", "2a", 0, 0, 0], ["Cu", "4c", 0.25, 0.25, 0.4702], ["Ta", "2a", 0, 0, 0.4893], ["Te", "4d", 0.2724, 0, 0.7524], ["S", "4e", 0, 0.2257, 0.2532]], "relaxed_in": "r²SCAN", "starting_structure": "a calculated one, made by putting other elements into a structure from the Materials Project or the Crystallography Open Database and relaxing it with the learned potential PET-OMat"}, "ground_state": {"method": "r²SCAN", "program": "dft", "energy_above_hull_meV_per_atom": 5, "magnetic_order": "none"}, "run_times": {"this_property": ["r²SCAN single point with band energies, 2 runs (8 atoms, 48 k-points): 20 s (bands at 58 k-points) and 26 s (bands at 88 k-points) on 4 vCPUs (AMD EPYC).", "r²SCAN single point with band energies, 4 runs (8 atoms, 48 k-points): from 11 s (bands at 249 k-points) to 16 s (bands at 320 k-points) on 16 vCPUs (AMD EPYC), summing to 58 s.", "BoltzTraP2, band interpolation and Boltzmann transport (8 atoms, 6 bands, 637 irreducible k-points): 23 s on 4 vCPUs (Intel Xeon).", "Together these used 20 vCPU-minutes."]}}